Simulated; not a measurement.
{"formula": "Ba2CaWO6", "space_group": "I4/m", "property": "Seebeck coefficient against doping and temperature", "of": {"carriers": "electrons"}, "method": {"name": "Boltzmann equation at a constant relaxation time, on HSE06's bands with spin–orbit coupling, as our own script fitted them to its levels and r²SCAN's", "program": "The DFT code and BoltzTraP2 26.3.1"}, "notes": ["BoltzTraP2 interpolated the bands from 278 k-points that symmetry leaves distinct, and misses further points near the edges by about 1 meV.", "Each mass is that of one parabolic band with as many electrons and the same conductivity or Seebeck coefficient.", "The values without an axis are for grains of all orientations side by side.", "While one sign of carrier conducts, the coefficient depends on how the relaxation time changes with energy, and not on its length. The second set of values has scattering in proportion to the density of states, which in doped crystals missed measurements by more, nearly always falling short, and sometimes had the wrong sign.", "The highest power factor is sought among the dopings of 10¹⁷ to 10²¹ per cm³ that give the coefficient the carriers' own sign, and leave the Fermi level within 0.5 eV of the gap.", "Doping only moves the Fermi level in the static crystal's bands, which is crude at 10²¹ per cm³. Phonon drag and polarons are left out, and whether the crystal can be so doped or so heated isn't calculated.", "The remaining notes are on the crystal's structure and ground state.", "In a wide-gap oxide of Ti, V, Nb, Ta, Mo or W, the gap in r²SCAN is typically 0 to 15% below the measured edge of absorption, by our tests."], "caution": "Some of these results are doubtful; see the notes after them.", "structure": {"cell": {"a": 5.928, "c": 8.44}, "sites": [["Ba", "4d", 0, 0.5, 0.25], ["Ca", "2a", 0, 0, 0], ["W", "2b", 0, 0, 0.5], ["O", "4e", 0, 0, 0.2716], ["O", "8h", 0.2442, 0.2998, 0]], "relaxed_in": "r²SCAN", "starting_structure": "a measured one from the Crystallography Open Database"}, "values": {"net_doping_per_cm3": [1e+18, 1e+19, 1e+20, 1e+21], "seebeck_coefficient_microvolt_per_K": {"300 K": [-582, -385, -201, -69], "600 K": [-685, -487, -293, -125], "900 K": [-740, -542, -345, -161]}, "seebeck_coefficient_with_scattering_by_density_of_states_microvolt_per_K": {"300 K": [-511, -315, -139, -30], "600 K": [-613, -416, -224, -67], "900 K": [-671, -473, -278, -102]}, "seebeck_coefficient_by_axis_microvolt_per_K": {"a": {"300 K": [-589, -392, -207, -70], "600 K": [-691, -493, -299, -127], "900 K": [-745, -547, -350, -164]}, "c": {"300 K": [-572, -375, -191, -66], "600 K": [-676, -478, -285, -120], "900 K": [-733, -534, -338, -156]}}, "conductivity_over_relaxation_time_1e18_per_ohm_m_s": {"300 K": [0.032, 0.32, 3.1, 28], "600 K": [0.029, 0.29, 2.9, 26], "900 K": [0.026, 0.26, 2.6, 23]}, "conductivity_over_relaxation_time_by_axis_1e18_per_ohm_m_s": {"a": {"300 K": [0.027, 0.27, 2.8, 26], "600 K": [0.027, 0.27, 2.6, 25], "900 K": [0.024, 0.24, 2.4, 22]}, "c": {"300 K": [0.041, 0.4, 3.9, 31], "600 K": [0.034, 0.34, 3.4, 29], "900 K": [0.029, 0.29, 2.9, 26]}}, "fermi_level_above_the_conduction_band_bottom_eV": {"300 K": [-0.11, -0.05, 0.02, 0.16], "600 K": [-0.28, -0.16, -0.03, 0.14], "900 K": [-0.47, -0.29, -0.11, 0.11]}, "conductivity_mass_in_electron_masses": {"300 K": [0.89, 0.89, 0.9, 1.0], "600 K": [0.97, 0.97, 0.98, 1.1], "900 K": [1.1, 1.1, 1.1, 1.2]}, "seebeck_mass_in_electron_masses": {"300 K": [2.0, 2.0, 2.1, 2.4], "600 K": [2.2, 2.2, 2.2, 2.4], "900 K": [2.3, 2.3, 2.3, 2.3]}, "highest_power_factor_over_relaxation_time_1e10_W_per_m_K2_s": {"300 K": 15, "600 K": 41, "900 K": 61}, "doping_at_that_power_factor_per_cm3": {"300 K": 4e+20, "600 K": 8e+20, "900 K": 1e+21}, "seebeck_coefficient_at_that_power_factor_microvolt_per_K": {"300 K": -118, "600 K": -139, "900 K": -164}, "gap_of_these_bands_eV": 4.33}, "ground_state": {"method": "r²SCAN", "program": "dft", "energy_above_hull_meV_per_atom": 0, "magnetic_order": "none"}, "notes_on_the_results": {"notes": ["The bands are r²SCAN's, corrected by a fit to HSE06's own levels at 54 k-points. Near the edges the fit misses a point that is left out of it by about 1 meV, on average.", "The bands have a gap of 4.33 eV, against a gap of 3.32 eV in r²SCAN with spin–orbit coupling.", "Within 0.3 eV of their bottom, the conduction bands have minima at the zone-boundary point k = (0.5, 0.5, 0) (2 valleys), at the zone-boundary point k = (0, 0, 1) (one valley, 0.04 eV higher) and at Γ (one valley, 0.28 eV higher). Here k is in the reciprocal axes of the conventional cell. Valleys with a barrier of under 15 meV between them count as one."], "on_the_method": {"known_error": "In our only tests with gaps over 1 eV in r²SCAN, on three oxides and TiCoSb, whose gaps reach 2.2 eV, it fell short of all 14 measured coefficients, typically by a third."}}, "run_times": {"this_property": ["r²SCAN+SOC single point with band energies, 5 runs (10 atoms, 4×4×4 k-mesh): from 10 s (bands at 40 k-points) to 21 s (bands at 102 k-points) on 16 vCPUs (AMD EPYC), summing to 73 s.", "r²SCAN+SOC single point with band energies, 2 runs (10 atoms, 4×4×4 k-mesh): 15 s (bands at 7 k-points) and 18 s (bands at 6 k-points) on 4 vCPUs (AMD EPYC).", "Gaussian-process model of a hybrid's correction to the bands, 3 runs: 2 to 3 s each on 4 vCPUs (Intel Xeon), summing to 7 s.", "HSE06+SOC single point with band energies, 2 runs (10 atoms, 3×3×3 k-mesh, light settings): 1.7 min (bands at 20 k-points) and 1.7 min (bands at 28 k-points) on 16 vCPUs (AMD EPYC).", "BoltzTraP2, band interpolation and Boltzmann transport (10 atoms, 12 bands, 278 irreducible k-points): 8 s on 4 vCPUs (Intel Xeon).", "BoltzTraP2, band interpolation and search for valleys (10 atoms, 12 bands, 278 irreducible k-points): 4 s on 4 vCPUs (AMD EPYC).", "Together these used 77 vCPU-minutes."]}}